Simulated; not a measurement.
{"material": "Li on ZnSe(110)", "family": "semiconductors under one contact", "design": {"semiconductor": "ZnSe", "face": "(110)", "contact": "Li"}, "name": "Li on ZnSe(110)", "semiconductor": "ZnSe", "semiconductor_face": "(110)", "contact": "Li", "contact_structure": "bcc", "contact_space_group": "Im-3m", "spin": "none, so any magnetic order is left out", "terminating_element": null, "segregated_element": null, "method": "Periodic cells of alternating semiconductor and contact, each with two interfaces and its own orientation of the contact, which takes the strain. The learned potential PET-MAD chose each cell's endings and arrangement. Our DFT code then relaxed all but the semiconductor's middle in r²SCAN (PAW, 480 eV). A barrier joins r²SCAN's Fermi level to the bulk's HSE06 band edges through the electrostatic potential in that middle, with spin–orbit coupling in the valence edge. It and the interface energy are means of the cell's two interfaces. The interface energy is against the bulk semiconductor and the strained contact, whose strain energy is the learned potential's, at the chemical potentials given, which are in the middle of any range that is left free, and against the pure element for any added atoms. That with no reservoir has each cell at the potentials that favour it least, of those that the two crystals allow. A relaxation has settled once its forces are under 0.12 eV/Å and the next step promises under 0.03 eV, or once they are under 0.35 eV/Å and two steps have gained under 0.03 eV.", "check_against_measurements": {"summary": "The calculated electron barriers were compared with 84 published values, for cleanly laid metals and a few silicides on 16 semiconductors, and their difference between two semiconductors under one contact was 0.42 eV off (root mean square), or 0.38 eV without two partly finished cases. Diamond, SiC, GaN and ZnO were then set aside, as their barriers had been 0.6 to 1.2 eV off in separate checks of changing the contact, and on the other eleven it was 0.30 eV off, against 0.58 eV for predicting none, with barriers that were 0.16 eV too low on average, and nearly 0.4 eV on ZnS, ZnTe and CdTe. The difference between two contacts on one III–V crystal was worse than predicting none, and so was that between two nitrides or other such compounds on Si or Ge. On Ge, counting a later comparison, six of the seven contacts that were calculated under 0.35 eV measure 0.49 to 0.60. The ordered alloys, InAs, GaSb, AlSb, AlP, BP, BAs, BeTe, CdSe, the polar faces of CdS, compound contacts on any of these but Si and Ge, hole barriers, interface energies and the effect of changing the face are unchecked.", "properties": {"electron barrier": {"bar": "missed, with an error in a change of 0.42 eV, against a bar of 0.40 and 1.50 for predicting no change, once two partly finished cases are counted", "least_change_taken_as_resolved": "0.45 eV"}}, "failed": {"a barrier's change between two contacts on one III–V crystal": "an error in a change of 0.22 eV, against a bar of 0.40 and 0.17 for predicting no change", "a barrier's change between two nitrides or other such compounds on Si or Ge": "an error in a change of 0.36 eV, against a bar of 0.40 and 0.26 for predicting no change"}}, "notes": ["every interface is clean and at 0 K; the search lets the outer 3 to 4 Å of each crystal mix, which for a reactive metal can take up most or all of the contact, as that may be only 11 Å thick", "the search is short and can miss the lowest arrangement, and the barriers have no image lowering or band bending", "the k-mesh is shifted to leave out the zone's centre, so states at a band's very edge aren't sampled; a negative barrier means that the Fermi level lies in the band, and its size is rough", "VASP supplied the band edges' small steps from the k-mesh to the true extrema, and the spin–orbit shift"], "caution": "Some of these results are doubtful; see the notes after them.", "electron_barrier_eV": -0.36, "hole_barrier_eV": 2.65, "hse06_band_gap_eV": 2.29, "interface_energy_J_per_m2": -4.62, "interface_energy_with_no_reservoir_J_per_m2": -3.57, "values_are": "means over the cells", "cells_without_a_result": 0, "barrier_standard_error_eV": 0.15, "barrier_standard_error_is": "from the difference between a cell's two interfaces", "chemical_potentials_against_the_elements_eV": {"Zn": -0.85, "Se": -0.85, "Li": 0.0}, "cells": [{"contact_face": "(110)", "contact_strains_percent": [-5.9, -5.9], "area_angstrom2": 45.4, "formula": "Li36Se29Zn22", "electron_barrier_eV": -0.36, "hole_barrier_eV": 2.65, "interface_energy_J_per_m2": -4.62, "rough_electron_barriers_at_the_semiconductors_upper_and_lower_faces_from_the_field_in_its_middle_eV": [-0.21, -0.5], "depth_of_the_deepest_atom_whose_bonding_differs_from_the_bulks_angstrom": 6.0, "k_mesh": [6, 4, 1], "largest_force_eV_per_angstrom": 0.067, "relaxation_settled": true, "thickest_mixed_layer_angstrom": 8.5, "contact_atoms": 36, "contact_atoms_over_3.6_angstrom_from_the_semiconductors": 2, "structure_from_the_learned_potential": {"lattice_angstrom": [[0.0, 5.667, 0.0], [-8.015, 0.0, 0.0], [-0.985, -1.27, 39.992]], "species": ["Zn", "Zn", "Li", "Li", "Li", "Se", "Se", "Li", "Li", "Li", "Li", "Li", "Li", "Se", "Se", "Li", "Se", "Li", "Se", "Li", "Zn", "Zn", "Zn", "Se", "Se", "Se", "Se", "Zn", "Zn", "Se", "Se", "Zn", "Zn", "Se", "Se", "Zn", "Zn", "Se", "Se", "Zn", "Zn", "Se", "Se", "Zn", "Zn", "Se", "Se", "Zn", "Zn", "Se", "Se", "Zn", "Zn", "Se", "Zn", "Se", "Li", "Zn", "Zn", "Li", "Se", "Li", "Li", "Se", "Se", "Li", "Li", "Li", "Li", "Li", "Se", "Se", "Li", "Li", "Li", "Li", "Li", "Li", "Li", "Li", "Li", "Li", "Li", "Li", "Li", "Li", "Li"], "cartesian_positions_angstrom": [[-6.082, 0.122, -17.769], [-3.929, 1.081, -18.432], [-6.094, 2.722, -16.817], [-4.052, 6.317, -15.695], [-7.942, 0.552, -15.621], [-5.997, 1.792, -14.524], [-1.962, 1.744, -14.652], [0.009, 3.226, -14.411], [-3.978, 3.201, -14.384], [-5.94, 0.241, -12.559], [-2.042, 0.24, -12.622], [-6.008, 3.036, -12.296], [-1.988, 3.013, -12.334], [-3.988, 4.46, -12.273], [-8.007, 4.54, -12.234], [-8.012, 3.008, -10.266], [-6.028, 1.549, -10.149], [-3.999, 3.017, -10.245], [-1.977, 1.55, -10.166], [-3.993, 5.756, -10.068], [-8.013, 5.767, -10.038], [-5.973, 2.841, -7.951], [-2.027, 2.846, -7.949], [-8.009, 4.287, -8.077], [-4.001, 4.273, -8.068], [-6.011, 1.417, -6.011], [-2.004, 1.417, -6.011], [-4.007, 0.0, -6.011], [0.0, 0.0, -6.011], [-4.007, 4.25, -4.007], [0.0, 4.25, -4.007], [-2.004, 2.834, -4.007], [-6.011, 2.834, -4.007], [-2.004, 1.417, -2.004], [-6.011, 1.417, -2.004], [0.0, 0.0, -2.004], [-4.007, 0.0, -2.004], [0.0, 4.25, 0.0], [-4.007, 4.25, 0.0], [-6.011, 2.834, 0.0], [-2.004, 2.834, 0.0], [-6.011, 1.417, 2.004], [-2.004, 1.417, 2.004], [-4.007, 0.0, 2.004], [0.0, 0.0, 2.004], [-4.007, 4.25, 4.007], [0.0, 4.25, 4.007], [-2.004, 2.834, 4.007], [-6.011, 2.834, 4.007], [-2.004, 1.417, 6.011], [-6.011, 1.417, 6.011], [0.0, 0.0, 6.011], [-4.007, 0.0, 6.011], [-7.915, 4.343, 8.104], [-1.981, 2.98, 7.926], [-4.068, 4.292, 8.156], [-1.971, 5.721, 8.13], [-6.122, 2.388, 8.278], [-7.252, 0.829, 9.879], [-4.061, 0.494, 10.035], [-1.744, 1.632, 9.974], [-5.534, 3.782, 10.654], [-1.469, 4.011, 10.699], [-7.508, 4.866, 12.075], [-3.567, 4.693, 12.16], [-1.622, 0.702, 12.186], [-7.347, 2.54, 13.239], [-3.735, 2.473, 13.304], [-5.505, 5.476, 13.424], [-1.638, 4.466, 13.934], [-1.524, 1.947, 14.323], [-5.525, 1.841, 14.969], [-7.794, 1.08, 15.762], [-3.155, 1.676, 16.162], [-6.272, 3.788, 16.366], [-6.112, 3.723, 19.328], [-5.64, 1.06, 17.488], [-8.678, 4.94, 18.234], [-3.555, 4.374, 18.429], [-8.978, 2.14, 18.416], [-3.476, 1.3, 19.749], [-8.496, 2.826, 21.116], [-9.129, 0.105, 21.081], [-2.946, -1.831, 21.212], [-6.69, 6.381, 19.909], [-3.027, 1.257, 22.995], [-5.278, 2.683, 21.67]]}, "structure_relaxed_in_r2scan": {"lattice_angstrom": [[0.0, 5.667, 0.0], [-8.015, 0.0, 0.0], [-1.074, -1.274, 39.742]], "species": ["Zn", "Zn", "Li", "Li", "Li", "Se", "Se", "Li", "Li", "Li", "Li", "Li", "Li", "Se", "Se", "Li", "Se", "Li", "Se", "Li", "Zn", "Zn", "Zn", "Se", "Se", "Se", "Se", "Zn", "Zn", "Se", "Se", "Zn", "Zn", "Se", "Se", "Zn", "Zn", "Se", "Se", "Zn", "Zn", "Se", "Se", "Zn", "Zn", "Se", "Se", "Zn", "Zn", "Se", "Se", "Zn", "Zn", "Se", "Zn", "Se", "Li", "Zn", "Zn", "Li", "Se", "Li", "Li", "Se", "Se", "Li", "Li", "Li", "Li", "Li", "Se", "Se", "Li", "Li", "Li", "Li", "Li", "Li", "Li", "Li", "Li", "Li", "Li", "Li", "Li", "Li", "Li"], "cartesian_positions_angstrom": [[-6.109, 0.248, -17.983], [-3.845, 1.209, -18.624], [-6.111, 2.98, -16.928], [-4.32, 6.48, -15.846], [-7.71, 0.728, -15.815], [-6.049, 1.991, -14.513], [-2.002, 1.649, -14.699], [-0.121, 3.338, -14.783], [-3.941, 3.345, -14.631], [-5.948, 0.149, -12.9], [-2.038, 0.093, -12.85], [-6.007, 3.022, -12.324], [-1.992, 2.917, -12.444], [-3.983, 4.431, -12.257], [-8.01, 4.513, -12.196], [-8.019, 2.983, -10.285], [-6.03, 1.542, -10.098], [-3.993, 3.002, -10.286], [-1.98, 1.542, -10.11], [-4.001, 5.732, -10.128], [-8.017, 5.754, -10.1], [-5.986, 2.839, -7.987], [-2.026, 2.84, -7.988], [-8.013, 4.293, -8.053], [-4.006, 4.272, -8.04], [-6.011, 1.417, -6.011], [-2.004, 1.417, -6.011], [-4.007, 0.0, -6.011], [0.0, 0.0, -6.011], [-4.007, 4.25, -4.007], [0.0, 4.25, -4.007], [-2.004, 2.834, -4.007], [-6.011, 2.834, -4.007], [-2.004, 1.417, -2.004], [-6.011, 1.417, -2.004], [0.0, 0.0, -2.004], [-4.007, 0.0, -2.004], [0.0, 4.25, 0.0], [-4.007, 4.25, 0.0], [-6.011, 2.834, 0.0], [-2.004, 2.834, 0.0], [-6.011, 1.417, 2.004], [-2.004, 1.417, 2.004], [-4.007, 0.0, 2.004], [0.0, 0.0, 2.004], [-4.007, 4.25, 4.007], [0.0, 4.25, 4.007], [-2.004, 2.834, 4.007], [-6.011, 2.834, 4.007], [-2.004, 1.417, 6.011], [-6.011, 1.417, 6.011], [0.0, 0.0, 6.011], [-4.007, 0.0, 6.011], [-7.876, 4.325, 8.019], [-1.953, 2.992, 8.016], [-4.059, 4.266, 8.109], [-1.923, 5.684, 8.201], [-6.138, 2.338, 8.346], [-7.289, 0.672, 9.817], [-3.902, 0.343, 10.107], [-1.711, 1.614, 9.989], [-5.435, 3.753, 10.71], [-1.47, 3.442, 11.663], [-7.37, 4.86, 11.868], [-3.574, 4.691, 12.245], [-1.484, 0.479, 12.231], [-7.277, 2.861, 13.481], [-3.746, 2.37, 13.234], [-5.551, 5.432, 13.518], [-2.21, 4.527, 14.738], [-1.49, 2.06, 14.139], [-5.496, 1.835, 14.858], [-7.79, 1.048, 15.68], [-3.143, 1.85, 16.106], [-6.073, 3.448, 16.618], [-6.678, 4.09, 19.228], [-5.49, 0.647, 17.308], [-9.015, 5.26, 17.891], [-3.639, 4.295, 18.941], [-8.988, 2.48, 18.174], [-3.502, 1.455, 19.423], [-9.158, 2.978, 21.093], [-9.376, 0.052, 20.76], [-3.061, -1.341, 22.736], [-6.885, 6.866, 19.78], [-3.126, 1.376, 22.736], [-5.078, 2.91, 21.388]]}}], "notes_on_the_results": {"notes": ["in cell 1 the two interfaces together are rich in the semiconductor's anions, as the search could choose among a face's endings and add atoms; a real contact with fewer to draw on could have another barrier", "at electron barriers under 0.22 eV the Fermi level is inside r²SCAN's own conduction band, whose electrons may hold the barrier up", "in its cell the two crystals have mixed, so the interface isn't abrupt: the barrier there is that of the mixed layer found, and not of the contact's own crystal and face, and the interface energy includes the heat of that reaction, as far as this thin cell and short search let it go", "the search could add or remove atoms at the chemical potentials given, as if from a reservoir, and the interface energy includes what that gained; had the two crystals been their only source, with pure elements left over, the same cells would give −3.57 J/m², or less if those elements reacted in turn", "in cell 1 the thin contact has sheared, changed its structure or lost its order, as most atoms in its middle have left its crystal's sites, and the interface energy includes what that gained", "the calculated gap is 0.2 to 0.4 eV narrower than the measured one"]}, "run_times": ["structure search with the learned potential PET-MAD, 4 runs (87 to 180 atoms): 329 to 674 s each on 16 vCPUs (AMD EPYC).", "r²SCAN relaxation in our DFT code (87 atoms): 836 s on 16 vCPUs (AMD EPYC).", "r²SCAN single point in our DFT code (87 atoms): 253 s on 16 vCPUs (AMD EPYC)."]}